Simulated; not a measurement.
{"property": "capture of carriers at a defect's level", "host": "monoclinic HfO₂", "formula": "HfO2", "space_group": "P2_1/c", "defect": "W on a site of Hf next to a vacancy of O", "symbol": "W_Hf–v_O", "level": "(-1/-2)", "lies_on": "site 2 of O's 2 kinds (3 Hf at a mean 2.08 Å in the crystal)", "series": ["Capture at the levels of W_Hf–v_O in monoclinic HfO₂", "Capture at the (-1/-2) level of W_Hf in monoclinic HfO₂, alone and with a neighbouring defect", "Capture at the (-1/-2) level of v_O in monoclinic HfO₂, alone and with a neighbouring defect"], "method": "Every value is calculated by DFT, and not measured, in our plane-wave PAW DFT code. Each is under its method's name: the screened hybrid HSE06; DD-r²SCAN, which is r²SCAN with a share of 1/ε∞ = 0.22 of unscreened exact exchange; the middle-range hybrid HISS; or plain r²SCAN, whose gap is too narrow. The cell has 144 sites, on r²SCAN's lattice, with one mean-value k-point and smooth cutoffs centred on 510 eV (HSE06 and HISS) and 540 eV (DD-r²SCAN and r²SCAN). Each charge's start came from a search of many sites, shapes and spins in r²SCAN and HSE06, on an earlier build. HSE06 relaxed those starts. To find two states that a downhill path joins, one charge's structure is then given the other charge and relaxed. Each method relaxed both states at those spins, and followed each along the line through the minima, with closed shells kept unpolarised. Lower electronic states were searched for at both minima's structures, and not at the other points. The points take a looser SCF tolerance than the default, which moved a test's energy by under 0.2 meV. Where the carrier leaves its orbital on the defect, the difference of the two curves is extended as a straight line. Levels have Kumagai and Oba's correction (Phys. Rev. B 89, 195205), and count from that method's own band edges. The ions beyond the cell are added, as a second vibration that a point charge displaces, to the relaxation energies, Huang–Rhys factors, light, barriers and cross-sections. Cross-sections follow Alkauskas, Yan and Van de Walle (Phys. Rev. B 90, 075202), on each method's anharmonic curves. All take HSE06's electron–phonon coupling with the bands within 26 meV of the edge, uncorrected for the cell's charge, and a point charge's Sommerfeld factor at HSE06's harmonic mean mass. That analysis is by our own code. There is no spin–orbit coupling, dispersion term, vibrational entropy or narrowing of the gap by vibrations.", "lab_check": {"result": "This kind missed most of the marks that were set before it was compared with measurements. Only its levels passed. The figures are HSE06's, mostly for Si, Ge and GaN, and no gate oxide or silicon nitride was checked.", "levels": "Passed in HSE06 and DD-r²SCAN, and missed in the other two. 55 of 57 were found, and missed by 0.13 eV on average (10% of the gap), and by up to 0.67. DD-r²SCAN's missed by 0.13, HISS's by 0.18 and r²SCAN's by 0.28. Differences within a host missed by 0.14 eV, which is 90% of their mean size, though those over 0.2 eV had the right sign in 93% of pairs. The only three in oxides (Ga₂O₃ and ZnO) were all about 0.4 eV too shallow (34 to 71% of their depth). HSE06's gaps of GaN and AlN are 8% too narrow, and the other hybrids' 5 to 16% too wide. Oxides' gaps may be further off.", "relaxation_energies": "Missed. 20 were too large by 0.17 eV on average (53% of the measured mean), as an offset and not a factor, and the other hybrids' were larger still. In GaN about 0.07 eV of that comes from how the measured ones are defined. Changes within a host were good to 28%, and those over 0.1 eV had the right sign in 96% of pairs. Ten phonon energies were 37% too low, largely as they leave out the ions beyond the cell.", "light": "Missed. All 16 energies were too low, by 0.45 eV on average (17%; DD-r²SCAN's missed by 12% and HISS's by 11%) and by up to 1.3 in ZnO, though changes over 0.2 eV within a host all had the right sign. Ten widths in GaN were within 11% on average, but their order was unreliable.", "cross_sections": "Missed badly. 30 of 44 got a value. The 16 that release under three times their relaxation energy were off by a median factor of 10, and by up to 10⁵. The other 14 were off by a median factor of about 6,000, and by up to 10¹⁰ or more, nearly all too low, as were all 7 at attractive centres.", "barriers": "Missed. The cross-sections' own had a value for only 11, which missed by 0.02 eV on average, or as much as their size. Of the 16 classical barriers on the curves, 8 were under 0.1 eV, and the rest were 0.12 to 2.3 eV. So a high barrier or a small cross-section here doesn't show that the real capture is slow."}, "known_error": "A random sample, of 69 levels of 25 defects, was repeated in HSE06 in a cell about twice as large, at one k-point. In gaps over 2 eV the levels moved by 0.3% of the gap on average, the relaxation energies by 1.5% of their mean and the barriers by 5% of theirs. In narrower gaps those were 1.3%, 7% and 27%, the last mostly in a few cases. Cross-sections typically moved under twofold, but at worst by over 10⁵ (in Ge). By the later, fuller set of those repeats, about one in nine distances between the minima, and one in seven Huang–Rhys factors, moved by 10% or more. Searching 26 crossings in all coordinates changed their barriers by about 20% of their mean, and lowered 5 by over 0.1 eV. In a small cell, VASP's HSE06 repeated 172 sums of the two relaxation energies to 0.3% of their mean in the wider gaps, and to 0.5% in the narrower. In one more it ended in another electronic state, and was 55% higher. A barrier that rests on an extended curve is rough. Searching 61 defects again, with three times the random moves, found a lower state at 7 of their 183 stable charges (4%).", "definitions": "Q is the mass-weighted distance along the straight line from the higher charge's minimum (x = 0) to the lower's (x = 1). A charge's relaxation energy is its energy at the other's structure above its own minimum. Its phonon energy is from the cell's curvature along Q about that minimum, and its Huang–Rhys factor counts the phonons in its relaxation. A barrier on the curves is the least classical energy at which the two states meet, with the carrier at its band's edge. Tunnelling or a crossing off the line can make a real activation energy far lower, and a repulsive centre's field adds to it. Marcus's is (released − λ)²/4λ, for the mean relaxation energy λ, where the two are within twofold. A capture is inverted if it releases more than the final charge's relaxation energy. Light's energies are vertical ones, between the level and that band's edge. They're given where they lie in the gap and both charges keep the carrier on the defect, and don't show that it glows. A width is at half height, for a Gaussian. It takes one vibration along the line for all those in the cell, and so is narrower than they would give wherever soft and stiff ones both take part. A cross-section is for direct capture by many phonons alone, into one final structure, and is the coefficient over √(3kT/m), with the density-of-states mass. It leaves out capture through excited or hydrogen-like states, other vibrations, Auger capture and light, so a real one can be far larger. The carrier is taken to be in its band, though many oxides trap holes by themselves. A host's atom between the sites, with an empty site beside it, has sometimes just swung aside by about 1 Å, with its bonds whole. A small v is a vacancy.", "notes_with_values_in_HSE06_unless_they_name_another_method": ["In this host HSE06 traps a hole with no defect, about 0.11 eV from its band's edge. So a defect binds one only by as much as its level is deeper than that.", "Some of these results are doubtful; see the notes after them."], "band_gap_eV": {"HSE06": 5.72, "DD-r²SCAN": 6.58, "HISS": 6.58, "r²SCAN": 4.59}, "level_above_valence_band_eV": {"HSE06": 4.88, "DD-r²SCAN": 5.43, "HISS": 5.68, "r²SCAN": 4.01}, "distance_between_the_minima_u½Å": {"HSE06": 2.93, "DD-r²SCAN": 2.99, "HISS": 3.16, "r²SCAN": 2.73}, "longest_move_of_an_atom_Å": {"HSE06": 0.17, "DD-r²SCAN": 0.17, "HISS": 0.19, "r²SCAN": 0.15}, "part_of_each_relaxation_energy_from_ions_beyond_the_cell_eV": 0.28, "states": [{"charge": -1, "net_spin_μB": 3, "structure_in_HSE06": "One W lies 0.50 Å from a 7-fold site of Hf, with 5 O at 2.02 to 2.67 Å. A 3-fold site of O is empty, 1.64 Å from the W.", "relaxation_energy_eV": {"HSE06": 0.98, "DD-r²SCAN": 1.02, "HISS": 1.07, "r²SCAN": 0.9}, "phonon_energy_meV": {"HSE06": 25, "DD-r²SCAN": 25, "HISS": 24, "r²SCAN": 25}, "Huang_Rhys_factor": {"HSE06": 31.0, "DD-r²SCAN": 33.0, "HISS": 36.0, "r²SCAN": 28.0}}, {"charge": -2, "net_spin_μB": 2, "structure_in_HSE06": "One W lies 0.67 Å from a 7-fold site of Hf, with 4 O at 2.06 to 2.18 Å and 2 Hf at 2.75 to 2.77 Å. A 3-fold site of O is empty, 1.47 Å from the W.", "relaxation_energy_eV": {"HSE06": 1.01, "DD-r²SCAN": 1.05, "HISS": 1.11, "r²SCAN": 0.88}, "phonon_energy_meV": {"HSE06": 29, "DD-r²SCAN": 29, "HISS": 29, "r²SCAN": 28}, "Huang_Rhys_factor": {"HSE06": 29.0, "DD-r²SCAN": 30.0, "HISS": 32.0, "r²SCAN": 25.0}}], "electron_capture": {"reaction": "W_Hf–v_O(-1) + e⁻ → W_Hf–v_O(-2)", "centre": "repulsive", "energy_released_eV": {"HSE06": 0.84, "DD-r²SCAN": 1.15, "HISS": 0.9, "r²SCAN": 0.58}, "barrier_rests_on_an_extended_curve_in": "HSE06, DD-r²SCAN, HISS and r²SCAN", "barrier_on_the_curves_eV": {"HSE06": 0.01, "DD-r²SCAN": 0.0, "HISS": 0.01, "r²SCAN": 0.03}, "Marcus's_barrier_eV": {"HSE06": 0.01, "DD-r²SCAN": 0.0, "HISS": 0.01, "r²SCAN": 0.03}, "emitted_light_eV": {"DD-r²SCAN": 0.1}, "absorbed_light_that_frees_the_carrier_eV": {"HSE06": 1.82, "DD-r²SCAN": 2.16, "HISS": 1.96, "r²SCAN": 1.48}, "doubts_on_the_cross_section": "The coupling along the line is very weak, as it is where symmetry forbids it, so other vibrations, or a band just past the edge, may carry the capture.", "direct_multiphonon_cross_section_at_300_K_cm²": {"HSE06": 1.7e-18, "DD-r²SCAN": 2.5e-18, "HISS": 1.5e-18, "r²SCAN": 6.6e-19}, "its_range_among_the_hybrids_in_decades": 0.2, "in_HSE06": {"coupling_eV_per_u½Å": 0.0034, "coupling_taken_at": "W_Hf–v_O(-2)", "Sommerfeld_factor_at_300_K": 0.009, "coefficient_at_300_K_cm³_per_s": 1.6e-11, "cross_section_cm²": {"150 K": 4.8e-19, "450 K": 2.7e-18}, "its_activation_energy_near_300_K_eV": 0.04}}, "hole_capture": {"reaction": "W_Hf–v_O(-2) + h⁺ → W_Hf–v_O(-1)", "centre": "attractive", "energy_released_eV": {"HSE06": 4.88, "DD-r²SCAN": 5.43, "HISS": 5.68, "r²SCAN": 4.01}, "barrier_on_the_curves_eV": {"HSE06": "over 2.5", "DD-r²SCAN": "over 2.5", "HISS": "over 2.5", "r²SCAN": "over 2.5"}, "Marcus's_barrier_eV": {"HSE06": "over 2.5", "DD-r²SCAN": "over 2.5", "HISS": "over 2.5", "r²SCAN": "over 2.5"}, "emitted_light_eV": {"HSE06": 3.9, "DD-r²SCAN": 4.42, "HISS": 4.61, "r²SCAN": 3.11}, "its_width_at_0_K_eV": {"HSE06": 0.48, "DD-r²SCAN": 0.49, "HISS": 0.49, "r²SCAN": 0.47}, "absorbed_light_that_frees_the_carrier_eV": {"DD-r²SCAN": 6.48}, "doubts_on_the_cross_section": "In HSE06 the capture releases over three times its relaxation energy, where one vibration gives far too little, and other routes usually take over. The coupling along the line is very weak, as it is where symmetry forbids it, so other vibrations, or a band just past the edge, may carry the capture. An attractive centre often captures much faster through its hydrogen-like states.", "direct_multiphonon_cross_section_at_300_K_cm²": {"HSE06": "under 1e-24", "DD-r²SCAN": "under 1e-24", "HISS": "under 1e-24", "r²SCAN": "under 1e-24"}, "in_HSE06": {"coupling_eV_per_u½Å": 0.0029, "coupling_taken_at": "W_Hf–v_O(-2)", "Sommerfeld_factor_at_300_K": 30.0}}, "agreement_between_methods": {"the_level_lies": {"in the gap's upper half": "HSE06, DD-r²SCAN, HISS and r²SCAN"}, "the_lower_barrier_on_the_curves_is": {"the electron's": "HSE06, DD-r²SCAN, HISS and r²SCAN"}, "the_electron's_capture_is": {"not inverted": "HSE06, HISS and r²SCAN", "inverted": "DD-r²SCAN"}, "the_hole's_capture_is": {"inverted": "HSE06, DD-r²SCAN, HISS and r²SCAN"}, "range_of_λ_among_the_hybrids_as_percent_of_its_mean": 9}, "atoms_in_HSE06": {"orbital_that_takes_the_carrier": "By Löwdin's projections at x = 0.5 and one k-point, which can make like atoms differ, it has 62% on W1 (mostly d), 13% on Hf2 (mostly d) and 11% on Hf1 (mostly d), and 1% on the half of the atoms that is furthest from the defect.", "bonds_and_near_distances_that_change_most_Å_from_-1_to_-2": ["O6–W1 2.671 → 2.885", "Hf1–W1 2.969 → 2.771", "Hf2–W1 2.945 → 2.749", "O8–W1 2.811 → 2.964", "Hf2–O9 2.255 → 2.382", "O10–Hf1 2.276 → 2.401", "Hf2–Hf1 3.909 → 3.801"], "shortest_distances_between_a_vacancy's_neighbours_Å": ["Hf–W 2.94 → 2.75 (3.31 in the perfect crystal)", "Hf–W 2.97 → 2.77 (3.41 in the perfect crystal)", "Hf–Hf 3.91 → 3.80 (3.91 in the perfect crystal)"], "columns": "atom | place at x = 0, in Å from the defect's middle | move to x = 1, in Å | moments at x = 0 and 1, in μB | Bader charges likewise", "nearest_atoms": ["W1 | -0.30 -0.26 -0.72 | 0.05 0.07 0.15 | 2.17 1.29 | 1.16 0.88", "Hf1 | -0.86 1.75 1.39 | 0.02 -0.05 -0.03 | 0.11 0.14 | 2.55 2.39", "O1 | 1.35 -1.42 -0.91 | 0.01 -0.01 -0.04 | 0.09 0.03 | -1.33 -1.32", "O2 | 0.71 1.12 -1.87 | -0.02 -0.01 0.02 | 0.09 0.08 | -1.34 -1.35", "Hf2 | 2.05 -0.82 0.98 | -0.06 0.02 -0.06 | 0.08 0.05 | 2.57 2.43", "O3 | -2.08 0.76 -0.17 | -0.07 0.01 -0.01 | 0.10 0.05 | -1.41 -1.40", "O4 | -1.49 -1.92 0.03 | 0.03 0.02 -0.01 | 0.05 0.05 | -1.39 -1.40", "O5 | -0.08 1.05 3.22 | 0.00 0.01 0.01 | 0.00 0.01 | -1.38 -1.38", "O6 | -1.13 -1.89 -2.67 | -0.02 -0.03 -0.04 | 0.01 0.00 | -1.38 -1.37", "O7 | 0.87 2.81 1.66 | 0.00 0.02 0.01 | 0.00 0.01 | -1.37 -1.38", "O8 | -1.68 0.77 -2.94 | -0.02 0.01 -0.03 | 0.02 0.01 | -1.38 -1.38", "O9 | 3.16 -1.86 2.63 | 0.02 -0.03 0.03 | 0.00 0.00 | -1.41 -1.41", "O10 | -1.96 3.33 2.62 | -0.04 0.04 0.02 | 0.00 0.00 | -1.41 -1.41"]}, "curves_in_HSE06": {"columns": "x | Q in u½Å | the cell's energy in eV above its own minimum, of W_Hf–v_O(-1) | of W_Hf–v_O(-2). Brackets mark a point that the curve leaves out, as one charge's electrons are changing their state there or before it, and a dash one that wasn't obtained.", "points": ["-2.11 | -6.17 | 2.607 | –", "-1.54 | -4.51 | 1.400 | –", "-0.99 | -2.91 | 0.590 | –", "-0.46 | -1.35 | 0.131 | (1.222)", "0.00 | 0.00 | 0.000 | (0.722)", "0.25 | 0.73 | 0.041 | 0.429", "0.50 | 1.47 | 0.166 | 0.198", "0.75 | 2.20 | 0.382 | 0.051", "1.00 | 2.93 | 0.694 | 0.000", "1.42 | 4.15 | 1.446 | 0.155", "1.81 | 5.31 | 2.450 | 0.617", "2.20 | 6.45 | 3.744 | 1.416", "2.60 | 7.62 | 5.388 | 2.614"]}, "host_crystal": {"primitive_cell_Å": ["5.1136 0.0000 -0.0068", "0.0000 5.1816 0.0000", "-0.8647 0.0000 5.2237"], "supercell_matrix": [[-1, 2, -1], [1, 2, 1], [2, -1, -1]], "nearest_image_Å": 12.4, "means_over_directions_in_r²SCAN": {"optical_permittivity": 4.55, "static_permittivity": 17.6, "mean_longitudinal_optical_phonon_meV": 83}, "masses_of_one_band_and_valley_in_HSE06": {"electron": {"density_of_states": 1.6, "harmonic_mean": 1.3}, "hole": {"density_of_states": 3.1, "harmonic_mean": 2.7}}}, "notes_on_the_results": {"notes_with_values_in_HSE06_unless_they_name_another_method": ["In the search for starts W_Hf–v_O(-2) had another spin within 0.1 eV, so its spin is undecided.", "In HSE06, DD-r²SCAN, HISS and r²SCAN the carrier changes its orbital on the defect between the minima. The curves keep to one orbital, so barriers beyond that change are less sure."]}, "run_times": ["HSE06 relaxation and search for lower electronic states in our DFT code, 3 runs (143 atoms): 43 to 58 s each on one H100.", "HSE06 in our DFT code: both charges' relaxations, the points of both curves, and the searches for lower electronic states (143 atoms): 359 s on one H100.", "HSE06 relaxation of the perfect supercell, and band edges in the primitive cell, in our DFT code (144 atoms): 19 s on one H200.", "HSE06 electron–phonon couplings with the band edges in our DFT code (143 atoms): 134 s on one H100.", "DD-r²SCAN in our DFT code: both charges' relaxations, the points of both curves, and the searches for lower electronic states (143 atoms): 520 s on one H100.", "DD-r²SCAN relaxation of the perfect supercell, and band edges in the primitive cell, in our DFT code (144 atoms): 17 s on one H200.", "HISS in our DFT code: both charges' relaxations, the points of both curves, and the searches for lower electronic states (143 atoms): 522 s on one H100.", "HISS relaxation of the perfect supercell, and band edges in the primitive cell, in our DFT code (144 atoms): 49 s on one H200.", "r²SCAN in our DFT code: both charges' relaxations, the points of both curves, and the searches for lower electronic states (143 atoms): 1,921 s on 32 vCPUs (Intel Xeon 6975P-C).", "r²SCAN relaxation of the perfect supercell, and band edges in the primitive cell, in our DFT code (144 atoms): 20 s on 32 vCPUs (AMD EPYC)."]}